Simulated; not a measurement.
{"step": "CCCHCHCC* → CCHCHCC* + C*", "face": "Mo(321)", "about": "Part of a network of reactions for the thermal atomic layer deposition of Mo on itself. The slab was cut from the crystal at rev-vdW-DF2's lattice (a = 3.149 Å), and is 8.2 Å thick, with its lowest 45% of atoms held. It has narrow (110) terraces, between close-packed steps. In rev-vdW-DF2's tests of this slab with Cl, CO and an adatom, a finer k-mesh than the energies' moved an energy of adsorption by up to 0.02 eV (0.9%), a wider cell (where the site was the same) by 0.010 eV (0.5%), and more held layers by 0.007 eV (0.4%), where the percentages are of those energies' mean size.", "method": "Plane-wave PAW DFT in our DFT code. rev-vdW-DF2 made the structures and vibrations, from starts that learned potentials proposed, and r²SCAN+rVV10, optB88-vdW and RPBE are single points on those structures. optB88-vdW is close kin to rev-vdW-DF2, so their agreement shows little, and RPBE has no dispersion, so it binds large fragments too weakly. A star marks what is adsorbed. Each fragment is alone in its cell on a clean face, where a film that grows is crowded and rough. Energies are electronic, with no zero-point energy unless they say so. The slab is Mo66, with its lowest 30 atoms held, in a cell of 1.11 nm² by 25 Å, with a dipole correction. Its k-mesh is 2×2 shifted for structures and 3×3 for energies, which are extrapolated from a Gaussian smearing of 0.2 eV. Each energy had a search for lower electronic states. rev-vdW-DF2's also tested for a magnet, and the other methods have spin only where it found one. Wavenumbers are with the slab held still, so by the reduced mass the stretch of a bond to one of its atoms is too low, by up to about half where that atom is much the lighter. Reactants and products are each at their lowest found, and apart, from runs that aren't among those timed here. Atoms count as bonded within 1.22 times the sum of their covalent radii plus 0.1 Å, and hollows of different stacking aren't told apart.", "search": "The learned potential PET-MAD began 18 scans and 40 guesses with the bonds half made, and refined the lowest, which it also tried at 24 other places. Another learned potential climbed from 32 copies of the lowest tops. DFT tried 3 of the lowest paths, and a lower one may exist. Moves between sites and conformers are taken to be faster than the step. One calculator jumped between all these structures, which is the likely cause of any warning on its trajectory's energy.", "known_errors": ["Against 15 barriers of small molecules on Ru, Rh, Ir and NiAl, derived from measurements (three are those of functionals that match molecular beams, one of them RPBE), the mean absolute error was 0.41 eV (46% of the mean size) in rev-vdW-DF2, 0.50 (55%) in r²SCAN+rVV10, 0.35 (39%) in optB88-vdW and 0.16 (18%) in RPBE. On average rev-vdW-DF2 put the 7 from the gas 0.56 eV (77%) too low, the 5 splittings on the surface 0.29 eV (31%) too low and the 3 recombinations 0.28 eV (22%) too high. In rev-vdW-DF2, 29 differences between them of over 0.2 eV (0.87 on average) were 58% off, and 86% had the right sign. So rev-vdW-DF2 missed our pass mark (0.2 eV and 25%, with differences under 50% off and 85% right in sign). RPBE met it. Trends between faces are barely tested. No measured case had a halogen, a precursor or a large ligand, or was on Mo or a silicide.", "A random 162 steps were searched again on PET-MAD alone, about three times as hard and from another seed. In rev-vdW-DF2 its top was over 0.1 eV lower (about 14% of a typical barrier) in 24, and that much higher in 11. Only 10 of the lower ones were converged saddles that lead to the products, and those were at most 0.5 eV lower.", "As a test of the program alone, VASP made r²SCAN+rVV10 single points on the same structures for 1099 steps of smaller fragments without spin. Its barriers differed from our DFT code's by a mean 0.004 eV (0.6% of their mean size), and by at most 0.03."], "outcome": "The top is a saddle that was converged on DFT's forces, with a negative curvature along its mode. DFT relaxations from its two sides gave the structures before and after it. Those could stop at 0.05 eV/Å, so either may be a shelf and no true minimum.", "top_above_the_reactants_eV": {"rev-vdW-DF2": 0.91, "r²SCAN+rVV10": 1.04, "optB88-vdW": 1.0, "RPBE": 1.24, "range": "0.33 eV, 32% of their mean size (0.13 eV without RPBE)"}, "reaction_energy_eV": {"rev-vdW-DF2": -0.23, "r²SCAN+rVV10": -0.28, "optB88-vdW": -0.19, "RPBE": 0.01, "range": "0.29 eV, 163% of their mean size (0.09 eV without RPBE)", "signs": "too near zero to tell"}, "rates": {"about": "By transition-state theory, at kT/h over the highest in free energy of the top and the two sides, with no tunnelling, diffusion or count of equivalent paths. Where two fragments meet, a constant is per site, and is to be multiplied by both coverages. The adsorbate's atoms vibrate harmonically on a rigid slab, with imaginary modes and those under 50 cm⁻¹ raised to that, which understates the entropy of what is loosely bound.", "°C": [200, 300, 400], "forward": {"rev-vdW-DF2_zero_point_change_to_the_top_eV": -0.06, "rev-vdW-DF2_prefactor_over_the_top_at_300_°C_per_s": "5.4e+12", "log10_rate_constant_per_s": {"rev-vdW-DF2": [3.7, 5.3, 6.5], "r²SCAN+rVV10": [2.3, 4.1, 5.5], "optB88-vdW": [2.7, 4.5, 5.7], "RPBE": [0.2, 2.4, 4.0], "range": [3.5, 2.9, 2.5], "range_without_RPBE": [1.4, 1.2, 1.0]}}, "backward": {"rev-vdW-DF2_zero_point_change_to_the_top_eV": 0.0, "rev-vdW-DF2_prefactor_over_the_top_at_300_°C_per_s": "4.0e+12", "log10_rate_constant_per_s": {"rev-vdW-DF2": [0.4, 2.6, 4.1], "r²SCAN+rVV10": [-1.6, 0.9, 2.7], "optB88-vdW": [-0.2, 2.1, 3.6], "RPBE": [-0.6, 1.7, 3.3], "range": [2.0, 1.7, 1.4], "range_without_RPBE": [2.0, 1.7, 1.4]}}}, "in_rev-vdW-DF2": {"apart": {"CCCHCHCC*": "C to 3 Mo (×4); C to 1 Mo (×2)", "C*": "C to 4 Mo", "CCHCHCC*": "C to 3 Mo (×3); C to 1 Mo (×2)"}, "along_the_path": {"before": {"eV_against_the_top_on_the_structures_mesh": -0.75, "parting_C7–C8_Å": 1.44, "bonded": "C to 4 Mo (×2); C to 3 Mo (×2); C to 1 Mo (×2)"}, "top": {"eV_against_the_top_on_the_structures_mesh": 0.0, "parting_C7–C8_Å": 2.05, "bonded": "C to 4 Mo (×2); C to 3 Mo (×2); C to 1 Mo (×2)"}, "after": {"eV_against_the_top_on_the_structures_mesh": -0.16, "parting_C7–C8_Å": 2.52, "bonded": "C to 4 Mo (×2); C to 3 Mo (×2); C to 1 Mo (×2)"}}, "at_the_top": {"bonds_to_the_slab_Å": {"C1–Mo(s)": [2.11, 2.17, 2.21, 2.27], "C2–Mo(s)": [2.27, 2.33, 2.34], "C3–Mo(s)": [2.51], "C5–Mo(s)": [2.65], "C7–Mo(s)": [2.1, 2.12, 2.28], "C8–Mo(s)": [2.08, 2.1, 2.17, 2.23]}, "own_bonds_Å": {"C1–C2": 1.43, "C2–C3": 1.47, "C3–H4": 1.09, "C3–C5": 1.4, "C5–H6": 1.09, "C5–C7": 1.45}, "bader_charge_e": -3.22, "bader_charges_e": {"C1": -0.9, "C2": -0.5, "C3": -0.13, "H4": 0.05, "C5": -0.09, "H6": 0.06, "C7": -0.68, "C8": -1.03}, "work_function_eV": {"clean": 4.45, "with_it": 4.43}, "d_band_centre_of_the_bonded_atoms_when_clean_eV": -0.2, "largest_move_of_a_slab_atom_Å": 0.31, "wavenumbers_cm-1": "298i 196 239 302 339 376 391 405 452 468 486 527 552 696 719 806 952 1065 1125 1190 1308 1383 3044 3059", "structure_Å": "C1 0.00 0.00 0.11; C2 -1.20 0.52 0.68; C3 -1.12 1.80 1.40; H4 -0.28 2.00 2.07; C5 -2.25 2.63 1.36; H6 -2.32 3.52 1.99; C7 -3.41 2.09 0.69; C8 -4.19 3.88 0.05; Mo(s) 0.71 -1.18 -1.49; Mo(s) -1.32 0.77 -1.57; Mo(s) 1.55 1.30 -0.68; Mo(s) -1.38 -1.72 0.04; Mo(s) -3.41 0.09 0.05; Mo(s) -0.55 3.24 -0.57; Mo(s) -3.34 2.57 -1.54; Mo(s) -5.46 2.12 0.11; Mo(s) -5.45 4.56 -1.45; Mo(s) -2.56 5.01 -0.64"}}, "run_times": ["a search for a fragment's poses with the learned potential PET-MAD (74 atoms): 457 s on 16 vCPUs (AMD EPYC).", "a search for a step's saddles with the learned potential PET-MAD (74 atoms): 853 s on 16 vCPUs (Intel Xeon).", "rev-vdW-DF2 search for a saddle and its ends in our DFT code, with the learned potential PET-MAD choosing the steps (74 atoms): 711 s on 16 vCPUs (AMD EPYC).", "rev-vdW-DF2 relaxation of a slab in our DFT code (66 atoms): 29 s on 16 vCPUs (AMD EPYC).", "rev-vdW-DF2 single point on a slab in our DFT code, with a search for lower electronic states, 3 runs (66 to 74 atoms): 16 to 686 s each on 16 vCPUs (AMD EPYC, Intel Xeon).", "r²SCAN+rVV10 single point on a slab in our DFT code, with a search for lower electronic states, 2 runs (66 to 74 atoms): 117 to 155 s each on 16 vCPUs (AMD EPYC).", "optB88-vdW single point on a slab in our DFT code, with a search for lower electronic states, 2 runs (66 to 74 atoms): 36 to 90 s each on 16 vCPUs (AMD EPYC).", "RPBE single point on a slab in our DFT code, with a search for lower electronic states, 2 runs (66 to 74 atoms): 34 to 125 s each on 16 vCPUs (AMD EPYC, Intel Xeon).", "searches for saddles and their ends with a learned potential, and not DFT (74 atoms): 40 s on one shared H100.", "rev-vdW-DF2 force constants of an adsorbate by finite differences in our DFT code, 2 runs (74 atoms): 518 to 875 s each on 16 vCPUs (Intel Xeon)."]}